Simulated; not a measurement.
{"formula": "Sc2Se3", "space_group": "Fddd", "property": "point defect", "of": {"defect": "interstitial Se"}, "method": {"name": "r²SCAN supercell at one k-point, searched from several starting structures in PBEsol, corrected for its size, and set against HSE06's band edges", "program": "VASP 6.6.1, with our DFT code for the band edges and the permittivity, and pydefect 0.10.1 for the correction", "known_error": "This sort of defect wasn't checked systematically, but donors' levels deeper than 0.1 eV were 0.4 eV from measured ones on average, and anion vacancies' 0.6 eV; formation energies were 0.5 eV off for Schottky and Frenkel pairs, nearly all in halides, and a like calculation of neutral oxygen vacancies was 0.8 eV off."}, "notes": ["Charges from 0 to −2 were calculated, in a supercell of 60 atoms whose images lie 10.9 Å apart. There, at one mean-value k-point, away from Γ, VASP relaxed ten defect structures with PBEsol, and then, with r²SCAN, the best at each charge that the defect held. A relaxation stops, often at its first step in the second functional, once it is predicted to gain under 4 meV more in the first or 8 meV in the second, and that gain is counted. One that runs out of steps may have up to 50 meV left. The size correction (after Kumagai and Oba) uses a static permittivity of 21 to 22 by axis.", "Only its likeliest places were calculated, so a lower one may have been missed. Only the nearest neighbours are listed, so longer bonds may be left out."], "structure": {"origin_choice": 2, "cell": {"a": 7.724, "b": 10.88, "c": 23.077}, "sites": [["Sc", "16g", 0.125, 0.125, 0.042], ["Sc", "16g", 0.125, 0.125, 0.3762], ["Se", "16e", 0.3704, 0.125, 0.125], ["Se", "32h", 0.1198, 0.3722, 0.2066]], "relaxed_in": "r²SCAN", "starting_structure": "a calculated one from the Materials Project"}, "values": {"host_band_gap_eV": 1.46, "stable_charges": [0], "further_charges_may_be_stable": true, "transition_levels": [], "formation_energy_with_fermi_level_at_valence_band_top_eV": {"0": 1.57}, "formation_energy_with_fermi_level_in_mid_gap_eV": 1.57, "growth_for_these_energies": {"favours_the_defect": "most", "chemical_potentials_from_elements_at_0_K_eV": {"Se": 0.0}, "in_equilibrium_with": ["elemental Se"]}, "opposite_growth": {"chemical_potentials_from_elements_at_0_K_eV": {"Se": -2.03}, "in_equilibrium_with": ["solid Sc₃Se₄ (structure by analogy)"], "adds_to_formation_energy_eV": 2.03}}, "ground_state": {"method": "r²SCAN", "program": "our DFT code", "energy_above_hull_meV_per_atom": 0, "magnetic_order": "none"}, "notes_on_the_results": {"notes": ["Aligned by the mean electrostatic potential, HSE06's valence-band top lies 0.20 eV below r²SCAN's, and its conduction-band bottom 0.27 eV above r²SCAN's, whose gap is 0.99 eV with the supercell's settings. Unless it is said below, a deep level stays put while those edges move, so its depth changes by that edge's shift.", "The defect is neutral at every Fermi level, with no level in the gap.", "At a charge of 0, it has 2 Se at 2.38 to 2.88 Å and 3 Sc at 2.65 to 2.89 Å, and one Se atom has moved 1.3 Å away from it.", "No run was made at a positive charge, since the search stops where PBEsol shows no level of the defect's own for more holes, so such a state isn't ruled out.", "The remaining notes are on the crystal's structure and ground state.", "At its size, the gap in r²SCAN is typically 20 to 40% too narrow, by our tests, and can be under half the real one."]}, "run_times": {"this_property": ["Our DFT code, r²SCAN single point (20 atoms, 25 k-points): 17 s on 4 vCPUs (Intel Xeon Platinum 8488C).", "Our DFT code, HSE06 single point (20 atoms, 32 k-points): 48 min on 32 vCPUs (AMD EPYC).", "Our DFT code, r²SCAN single point with band energies (20 atoms, 63 k-points, bands at 4 k-points): 27 s on 4 vCPUs (AMD EPYC).", "Our DFT code, r²SCAN DFPT Γ-point phonons, permittivity and Born charges with their ground state (20 atoms, 48 k-points, further k-points of its own for the field's response): 8 s on one H100 GPU.", "pydefect, finite-size charge corrections, 4 runs: 3 s each on 4 vCPUs (AMD EPYC), summing to 12 s.", "Its runs, timed or not, include those on the perfect crystal, and any on an element, but not those behind its hull of competing phases."]}}